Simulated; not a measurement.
{"series": "I on O in In₂O₃", "what_changes": "the dopant's concentration, and with it the shape of its ordered array", "about": "These values are gathered from the members' own records, and the series may have further members that aren't given here. A pair of members is compared in the methods that have both. The methods disagree on it if two put it in opposite orders, each by more than any stated margin, and it's otherwise too close to tell if one is within that margin. Signs are counted likewise. A percentage is null where the mean size is within the margin. Agreement between methods doesn't show that they're right.", "quantities": [{"quantity": "free electrons for each dopant, with holes negative", "methods_and_checks": ["Plane-wave PAW calculations in VASP 6.6.1 (our patched build) of ordered supercells with the undoped lattice, on r²SCAN's structures (with rVV10 in a layered host), with no spin–orbit coupling. Our own script unfolds their bands onto the host's."], "members": [{"member": "1.04% of the O sites (4.8×10²⁰ cm⁻³)", "r²SCAN": 1.0, "TASK": 1.0, "LAK": 1.0}, {"member": "2.08% of the O sites (9.5×10²⁰ cm⁻³)", "HSE06": 1.0, "r²SCAN": 1.0, "TASK": 1.0, "LAK": 1.0}, {"member": "4.17% of the O sites (1.9×10²¹ cm⁻³)", "HSE06": 1.0, "r²SCAN": 1.0, "TASK": 1.0, "LAK": 1.0}], "agreement": {"margin": 0.15, "all methods": {"on_each_member's_sign": {"agree": 3, "disagree": 0}, "on_each_pair's_order": {"agree": 0, "disagree": 0, "too_close_to_tell": 3}}, "TASK against r²SCAN": {"on_each_member's_sign": {"agree": 3, "disagree": 0}, "on_each_pair's_order": {"agree": 0, "disagree": 0, "too_close_to_tell": 3}, "mean_difference": 0.0, "mean_absolute_difference_as_percent_of_the_mean_size": 0.0, "mean_absolute_difference_in_changes_between_members_as_percent_of_their_mean_size": null}, "LAK against r²SCAN": {"on_each_member's_sign": {"agree": 3, "disagree": 0}, "on_each_pair's_order": {"agree": 0, "disagree": 0, "too_close_to_tell": 3}, "mean_difference": 0.0, "mean_absolute_difference_as_percent_of_the_mean_size": 0.0, "mean_absolute_difference_in_changes_between_members_as_percent_of_their_mean_size": null}, "HSE06 against r²SCAN": {"on_each_member's_sign": {"agree": 2, "disagree": 0}, "on_each_pair's_order": {"agree": 0, "disagree": 0, "too_close_to_tell": 1}, "mean_difference": 0.0, "mean_absolute_difference_as_percent_of_the_mean_size": 0.0, "mean_absolute_difference_in_changes_between_members_as_percent_of_their_mean_size": null}}}, {"quantity": "the change in the gap between the host's band edges, at the undoped lattice, in eV", "methods_and_checks": ["Plane-wave PAW calculations in VASP 6.6.1 (our patched build) of ordered supercells with the undoped lattice, on r²SCAN's structures (with rVV10 in a layered host), with no spin–orbit coupling. Our own script unfolds their bands onto the host's. None of these functionals has the carriers' dynamical screening, which narrows a real doped crystal's gap, and only the hybrid has part of their exchange. The gap's narrowing by carriers missed our check: for Si in β-Ga₂O₃ and Zn in GaAs, HSE06 gave only about 12% of that inferred from measurements, and the meta-GGAs about 5%. For 11 isovalent dopants in tetrahedral hosts and In₂O₃, HSE06's change of gap, with the lattice free, always had the measured sign, and a median error of 0.02 eV, or 18% (15 to 34% in the meta-GGAs). It missed our check on the differences between one host's dopants. The array's shape matters. For 147 dopants in two shapes of cell, scaled to one concentration, r²SCAN's change of gap differed by a median of 0.012 eV (28% of it), and for one in ten by over 0.04 eV, or more than its own size. The edges are the host's own, at 0.19 of the way from Γ to H and at Γ, and each is the mean of any states that the dopant splits, at one k-point of the cell. Its own states, a split-off one or another valley may lie further into the gap."], "members": [{"member": "1.04% of the O sites (4.8×10²⁰ cm⁻³)", "r²SCAN": 0.026, "TASK": -0.005, "LAK": 0.035}, {"member": "2.08% of the O sites (9.5×10²⁰ cm⁻³)", "HSE06": -0.03, "r²SCAN": 0.063, "TASK": 0.001, "LAK": 0.082}, {"member": "4.17% of the O sites (1.9×10²¹ cm⁻³)", "HSE06": -0.044, "r²SCAN": 0.129, "TASK": -0.001, "LAK": 0.164}], "agreement": {"margin": 0.01, "all methods": {"on_each_member's_sign": {"agree": 0, "disagree": 2, "too_close_to_tell": 1}, "on_each_pair's_order": {"agree": 0, "disagree": 1, "too_close_to_tell": 2}}, "TASK against r²SCAN": {"on_each_member's_sign": {"agree": 0, "disagree": 0, "too_close_to_tell": 3}, "on_each_pair's_order": {"agree": 0, "disagree": 0, "too_close_to_tell": 3}, "mean_difference": -0.0743, "mean_absolute_difference_as_percent_of_the_mean_size": 102.3, "mean_absolute_difference_in_changes_between_members_as_percent_of_their_mean_size": 96.1}, "LAK against r²SCAN": {"on_each_member's_sign": {"agree": 3, "disagree": 0}, "on_each_pair's_order": {"agree": 3, "disagree": 0}, "mean_difference": 0.021, "mean_absolute_difference_as_percent_of_the_mean_size": 28.9, "mean_absolute_difference_in_changes_between_members_as_percent_of_their_mean_size": 25.2}, "HSE06 against r²SCAN": {"on_each_member's_sign": {"agree": 0, "disagree": 2}, "on_each_pair's_order": {"agree": 0, "disagree": 1}, "mean_difference": -0.133, "mean_absolute_difference_as_percent_of_the_mean_size": 138.5, "mean_absolute_difference_in_changes_between_members_as_percent_of_their_mean_size": 121.2}}}, {"quantity": "the change in the gap once the lattice is free, in eV", "methods_and_checks": ["Plane-wave PAW calculations in VASP 6.6.1 (our patched build) of ordered supercells with the undoped lattice, on r²SCAN's structures (with rVV10 in a layered host), with no spin–orbit coupling. Our own script unfolds their bands onto the host's. None of these functionals has the carriers' dynamical screening, which narrows a real doped crystal's gap, and only the hybrid has part of their exchange. The gap's narrowing by carriers missed our check: for Si in β-Ga₂O₃ and Zn in GaAs, HSE06 gave only about 12% of that inferred from measurements, and the meta-GGAs about 5%. For 11 isovalent dopants in tetrahedral hosts and In₂O₃, HSE06's change of gap, with the lattice free, always had the measured sign, and a median error of 0.02 eV, or 18% (15 to 34% in the meta-GGAs). It missed our check on the differences between one host's dopants. The array's shape matters. For 147 dopants in two shapes of cell, scaled to one concentration, r²SCAN's change of gap differed by a median of 0.012 eV (28% of it), and for one in ten by over 0.04 eV, or more than its own size. The edges are the host's own, at 0.19 of the way from Γ to H and at Γ, and each is the mean of any states that the dopant splits, at one k-point of the cell. Its own states, a split-off one or another valley may lie further into the gap. To that is added the undoped host's change of gap, in r²SCAN, under the strain that would free the doped cell."], "members": [{"member": "1.04% of the O sites (4.8×10²⁰ cm⁻³)", "r²SCAN": -0.052, "TASK": -0.083, "LAK": -0.043}, {"member": "2.08% of the O sites (9.5×10²⁰ cm⁻³)", "HSE06": -0.185, "r²SCAN": -0.093, "TASK": -0.154, "LAK": -0.073}, {"member": "4.17% of the O sites (1.9×10²¹ cm⁻³)", "HSE06": -0.359, "r²SCAN": -0.186, "TASK": -0.316, "LAK": -0.151}], "agreement": {"margin": 0.01, "all methods": {"on_each_member's_sign": {"agree": 3, "disagree": 0}, "on_each_pair's_order": {"agree": 3, "disagree": 0}}, "TASK against r²SCAN": {"on_each_member's_sign": {"agree": 3, "disagree": 0}, "on_each_pair's_order": {"agree": 3, "disagree": 0}, "mean_difference": -0.074, "mean_absolute_difference_as_percent_of_the_mean_size": 67.1, "mean_absolute_difference_in_changes_between_members_as_percent_of_their_mean_size": 73.9}, "LAK against r²SCAN": {"on_each_member's_sign": {"agree": 3, "disagree": 0}, "on_each_pair's_order": {"agree": 3, "disagree": 0}, "mean_difference": 0.0213, "mean_absolute_difference_as_percent_of_the_mean_size": 19.3, "mean_absolute_difference_in_changes_between_members_as_percent_of_their_mean_size": 19.4}, "HSE06 against r²SCAN": {"on_each_member's_sign": {"agree": 2, "disagree": 0}, "on_each_pair's_order": {"agree": 1, "disagree": 0}, "mean_difference": -0.133, "mean_absolute_difference_as_percent_of_the_mean_size": 95.0, "mean_absolute_difference_in_changes_between_members_as_percent_of_their_mean_size": 87.1}}}, {"quantity": "the Fermi level's depth into the conduction band, in eV", "methods_and_checks": ["Plane-wave PAW calculations in VASP 6.6.1 (our patched build) of ordered supercells with the undoped lattice, on r²SCAN's structures (with rVV10 in a layered host), with no spin–orbit coupling. Our own script unfolds their bands onto the host's. The rise of the absorption edge, or of the Fermi level over the valence edge, missed our check: for 10 donors in oxides and GaN, HSE06's was always above the measured one, by a median of 0.24 eV, or 82%, and the meta-GGAs' by 0.23 to 0.29 eV. It had the right order in 39 of the 41 pairs of one lab's samples that differ by over 0.05 eV. Between two shapes of cell, for 120 donors and acceptors in r²SCAN, the dopant's effect on the Fermi level differed by a median of 0.006 eV (2% of its depth), and for one in ten by over 0.04 eV (9%). Its effect on the mass differed by under 4% of the mass for nine in ten."], "members": [{"member": "1.04% of the O sites (4.8×10²⁰ cm⁻³)", "r²SCAN": 0.841, "TASK": 0.758, "LAK": 0.809}, {"member": "2.08% of the O sites (9.5×10²⁰ cm⁻³)", "HSE06": 1.213, "r²SCAN": 1.191, "TASK": 1.104, "LAK": 1.153}, {"member": "4.17% of the O sites (1.9×10²¹ cm⁻³)", "HSE06": 1.747, "r²SCAN": 1.662, "TASK": 1.581, "LAK": 1.619}], "agreement": {"margin": 0.03, "all methods": {"on_each_member's_sign": {"agree": 3, "disagree": 0}, "on_each_pair's_order": {"agree": 3, "disagree": 0}}, "TASK against r²SCAN": {"on_each_member's_sign": {"agree": 3, "disagree": 0}, "on_each_pair's_order": {"agree": 3, "disagree": 0}, "mean_difference": -0.0837, "mean_absolute_difference_as_percent_of_the_mean_size": 6.8, "mean_absolute_difference_in_changes_between_members_as_percent_of_their_mean_size": 0.7}, "LAK against r²SCAN": {"on_each_member's_sign": {"agree": 3, "disagree": 0}, "on_each_pair's_order": {"agree": 3, "disagree": 0}, "mean_difference": -0.0377, "mean_absolute_difference_as_percent_of_the_mean_size": 3.1, "mean_absolute_difference_in_changes_between_members_as_percent_of_their_mean_size": 1.3}, "HSE06 against r²SCAN": {"on_each_member's_sign": {"agree": 2, "disagree": 0}, "on_each_pair's_order": {"agree": 1, "disagree": 0}, "mean_difference": 0.0535, "mean_absolute_difference_as_percent_of_the_mean_size": 3.8, "mean_absolute_difference_in_changes_between_members_as_percent_of_their_mean_size": 13.4}}}, {"quantity": "the electrons' optical mass, in free electron masses", "methods_and_checks": ["Plane-wave PAW calculations in VASP 6.6.1 (our patched build) of ordered supercells with the undoped lattice, on r²SCAN's structures (with rVV10 in a layered host), with no spin–orbit coupling. Our own script unfolds their bands onto the host's. The masses missed our check against measured plasma energies: for 10 pairs of host and dopant, HSE06's median error was 32%, and the meta-GGAs' 19 to 34%. In HSE06, Mo in In₂O₃ got no mass, and counts as a miss. P in Ge was within 1%, Sn in In₂O₃ about 10% too light, C in GaAs 45% too heavy, and Nb in SrTiO₃ 65% too light. Two labs' masses for Al in ZnO themselves differ by a factor of 1.8. Between two shapes of cell, for 120 donors and acceptors in r²SCAN, the dopant's effect on the Fermi level differed by a median of 0.006 eV (2% of its depth), and for one in ten by over 0.04 eV (9%). Its effect on the mass differed by under 4% of the mass for nine in ten."], "members": [{"member": "1.04% of the O sites (4.8×10²⁰ cm⁻³)", "r²SCAN": 0.33, "TASK": 0.346, "LAK": 0.336}, {"member": "2.08% of the O sites (9.5×10²⁰ cm⁻³)", "HSE06": 0.371, "r²SCAN": 0.392, "TASK": 0.399, "LAK": 0.396}, {"member": "4.17% of the O sites (1.9×10²¹ cm⁻³)", "HSE06": 0.437, "r²SCAN": 0.475, "TASK": 0.473, "LAK": 0.475}], "agreement": {"margin": 0.03, "all methods": {"on_each_member's_sign": {"agree": 3, "disagree": 0}, "on_each_pair's_order": {"agree": 3, "disagree": 0}}, "TASK against r²SCAN": {"on_each_member's_sign": {"agree": 3, "disagree": 0}, "on_each_pair's_order": {"agree": 3, "disagree": 0}, "mean_difference": 0.007, "mean_absolute_difference_as_percent_of_the_mean_size": 2.1, "mean_absolute_difference_in_changes_between_members_as_percent_of_their_mean_size": 12.4}, "LAK against r²SCAN": {"on_each_member's_sign": {"agree": 3, "disagree": 0}, "on_each_pair's_order": {"agree": 3, "disagree": 0}, "mean_difference": 0.00333, "mean_absolute_difference_as_percent_of_the_mean_size": 0.8, "mean_absolute_difference_in_changes_between_members_as_percent_of_their_mean_size": 4.1}, "HSE06 against r²SCAN": {"on_each_member's_sign": {"agree": 2, "disagree": 0}, "on_each_pair's_order": {"agree": 1, "disagree": 0}, "mean_difference": -0.0295, "mean_absolute_difference_as_percent_of_the_mean_size": 6.8, "mean_absolute_difference_in_changes_between_members_as_percent_of_their_mean_size": 20.5}}}, {"quantity": "the electrons' optical mass over that of the undoped host's rigid bands with as many, less one, in %", "methods_and_checks": ["Plane-wave PAW calculations in VASP 6.6.1 (our patched build) of ordered supercells with the undoped lattice, on r²SCAN's structures (with rVV10 in a layered host), with no spin–orbit coupling. Our own script unfolds their bands onto the host's. Between two shapes of cell, for 120 donors and acceptors in r²SCAN, the dopant's effect on the Fermi level differed by a median of 0.006 eV (2% of its depth), and for one in ten by over 0.04 eV (9%). Its effect on the mass differed by under 4% of the mass for nine in ten."], "members": [{"member": "1.04% of the O sites (4.8×10²⁰ cm⁻³)", "r²SCAN": 0.0, "TASK": 0.0, "LAK": 1.0}, {"member": "2.08% of the O sites (9.5×10²⁰ cm⁻³)", "HSE06": -1.0, "r²SCAN": 1.0, "TASK": 1.0, "LAK": 1.0}, {"member": "4.17% of the O sites (1.9×10²¹ cm⁻³)", "HSE06": -1.0, "r²SCAN": 3.0, "TASK": 3.0, "LAK": 3.0}], "agreement": {"margin": 8.0, "all methods": {"on_each_member's_sign": {"agree": 0, "disagree": 0, "too_close_to_tell": 3}, "on_each_pair's_order": {"agree": 0, "disagree": 0, "too_close_to_tell": 3}}, "TASK against r²SCAN": {"on_each_member's_sign": {"agree": 0, "disagree": 0, "too_close_to_tell": 3}, "on_each_pair's_order": {"agree": 0, "disagree": 0, "too_close_to_tell": 3}, "mean_difference": 0.0, "mean_absolute_difference_as_percent_of_the_mean_size": null, "mean_absolute_difference_in_changes_between_members_as_percent_of_their_mean_size": null}, "LAK against r²SCAN": {"on_each_member's_sign": {"agree": 0, "disagree": 0, "too_close_to_tell": 3}, "on_each_pair's_order": {"agree": 0, "disagree": 0, "too_close_to_tell": 3}, "mean_difference": 0.333, "mean_absolute_difference_as_percent_of_the_mean_size": null, "mean_absolute_difference_in_changes_between_members_as_percent_of_their_mean_size": null}, "HSE06 against r²SCAN": {"on_each_member's_sign": {"agree": 0, "disagree": 0, "too_close_to_tell": 2}, "on_each_pair's_order": {"agree": 0, "disagree": 0, "too_close_to_tell": 1}, "mean_difference": -3.0, "mean_absolute_difference_as_percent_of_the_mean_size": null, "mean_absolute_difference_in_changes_between_members_as_percent_of_their_mean_size": null}}}, {"quantity": "the rise of the vertical absorption edge with electrons, at the undoped lattice, in eV", "methods_and_checks": ["Plane-wave PAW calculations in VASP 6.6.1 (our patched build) of ordered supercells with the undoped lattice, on r²SCAN's structures (with rVV10 in a layered host), with no spin–orbit coupling. Our own script unfolds their bands onto the host's. None of these functionals has the carriers' dynamical screening, which narrows a real doped crystal's gap, and only the hybrid has part of their exchange. The rise of the absorption edge, or of the Fermi level over the valence edge, missed our check: for 10 donors in oxides and GaN, HSE06's was always above the measured one, by a median of 0.24 eV, or 82%, and the meta-GGAs' by 0.23 to 0.29 eV. It had the right order in 39 of the 41 pairs of one lab's samples that differ by over 0.05 eV."], "members": [{"member": "1.04% of the O sites (4.8×10²⁰ cm⁻³)", "r²SCAN": 0.872, "TASK": 0.759, "LAK": 0.847}, {"member": "2.08% of the O sites (9.5×10²⁰ cm⁻³)", "HSE06": 1.194, "r²SCAN": 1.266, "TASK": 1.119, "LAK": 1.245}, {"member": "4.17% of the O sites (1.9×10²¹ cm⁻³)", "HSE06": 1.725, "r²SCAN": 1.813, "TASK": 1.606, "LAK": 1.802}], "agreement": {"margin": 0.03, "all methods": {"on_each_member's_sign": {"agree": 3, "disagree": 0}, "on_each_pair's_order": {"agree": 3, "disagree": 0}}, "TASK against r²SCAN": {"on_each_member's_sign": {"agree": 3, "disagree": 0}, "on_each_pair's_order": {"agree": 3, "disagree": 0}, "mean_difference": -0.156, "mean_absolute_difference_as_percent_of_the_mean_size": 11.8, "mean_absolute_difference_in_changes_between_members_as_percent_of_their_mean_size": 10.0}, "LAK against r²SCAN": {"on_each_member's_sign": {"agree": 3, "disagree": 0}, "on_each_pair's_order": {"agree": 3, "disagree": 0}, "mean_difference": -0.019, "mean_absolute_difference_as_percent_of_the_mean_size": 1.4, "mean_absolute_difference_in_changes_between_members_as_percent_of_their_mean_size": 1.5}, "HSE06 against r²SCAN": {"on_each_member's_sign": {"agree": 2, "disagree": 0}, "on_each_pair's_order": {"agree": 1, "disagree": 0}, "mean_difference": -0.08, "mean_absolute_difference_as_percent_of_the_mean_size": 5.2, "mean_absolute_difference_in_changes_between_members_as_percent_of_their_mean_size": 2.9}}}, {"quantity": "the lattice's mean linear strain over the dopants' density, in Å³", "methods_and_checks": ["r²SCAN in VASP 6.6.1 (our patched build): the stress of an ordered supercell, relaxed at the undoped lattice, over the host's stiffness. Against measured lattices, for 17 dopants in Si, Ge, diamond, GaAs, GaSb and two oxides, the median error in the strain over the dopants' density was 0.25 Å³, or 9%, with every sign right, which passed our check. In those oxides, Nb's in SrTiO₃ was 1% too large, and Sn's in In₂O₃ 37% too small. It has no layered host."], "members": [{"member": "1.04% of the O sites (4.8×10²⁰ cm⁻³)", "r²SCAN": 9.57}, {"member": "2.08% of the O sites (9.5×10²⁰ cm⁻³)", "r²SCAN": 9.56}, {"member": "4.17% of the O sites (1.9×10²¹ cm⁻³)", "r²SCAN": 9.71}]}]}